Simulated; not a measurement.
{"formula": "Ca3ZnGa3", "space_group": "C2/m", "property": "electric field gradients and quadrupole couplings", "method": {"name": "r²SCAN", "program": "dft", "known_error": "In our tests on 74 crystals, 83 quadrupole couplings of various elements lay typically 10% from the measured ones, and within 25% four times in five, though small ones can be far off."}, "notes": ["The gradients are for atoms at rest. Vzz is the tensor's principal value of largest size. A coupling is the size of eQVzz/h, for the isotope's tabulated quadrupole moment Q (Stone, IAEA, INDC(NDS)-0833, 2021). A site's number counts its element's sites in the structure's order."], "caution": "Some of these results are doubtful; see the notes after them.", "structure": {"cell": {"a": 10.936, "b": 4.442, "c": 14.703, "beta": 110.79}, "sites": [["Ca", "4i", 0.0381, 0, 0.3843], ["Ca", "4i", 0.1071, 0, 0.9228], ["Ca", "4i", 0.2478, 0, 0.2285], ["Zn", "4i", 0.2532, 0, 0.6027], ["Ga", "4i", 0.3686, 0, 0.4576], ["Ga", "4i", 0.3991, 0, 0.9226], ["Ga", "4i", 0.4569, 0, 0.7666]], "relaxed_in": "r²SCAN", "starting_structure": "a calculated one from the Alexandria database"}, "values": {"sites": {"Ca1": {"Vzz_1e21_V_per_m2": 1.35, "asymmetry": 0.03, "isotope": "43Ca", "quadrupole_coupling_size_MHz": 1.33, "highest_NQR_line_MHz": 0.285}, "Ca2": {"Vzz_1e21_V_per_m2": 0.42, "asymmetry": 0.93, "isotope": "43Ca", "quadrupole_coupling_size_MHz": 0.415, "highest_NQR_line_MHz": 0.081}, "Ca3": {"Vzz_1e21_V_per_m2": 0.89, "asymmetry": 0.64, "isotope": "43Ca", "quadrupole_coupling_size_MHz": 0.874, "highest_NQR_line_MHz": 0.179}, "Zn": {"Vzz_1e21_V_per_m2": 4.05, "asymmetry": 0.2, "isotope": "67Zn", "quadrupole_coupling_size_MHz": 11.9, "highest_NQR_line_MHz": 3.55}, "Ga1": {"Vzz_1e21_V_per_m2": 5.1, "asymmetry": 0.75, "Vzz_axis": "towards a neighbouring Zn", "isotope": "69Ga", "quadrupole_coupling_size_MHz": 21.1, "highest_NQR_line_MHz": 11.5}, "Ga2": {"Vzz_1e21_V_per_m2": -2.06, "asymmetry": 0.31, "Vzz_axis": "at 39° to its shortest bond (to Ga)", "isotope": "69Ga", "quadrupole_coupling_size_MHz": 8.51, "highest_NQR_line_MHz": 4.32}, "Ga3": {"Vzz_1e21_V_per_m2": 1.98, "asymmetry": 0.45, "Vzz_axis": "along b", "isotope": "69Ga", "quadrupole_coupling_size_MHz": 8.19, "highest_NQR_line_MHz": 4.23}}}, "ground_state": {"method": "r²SCAN", "program": "dft", "energy_above_hull_meV_per_atom": 15, "magnetic_order": "none"}, "notes_on_the_results": {"notes": ["By Löwdin's projections, Ga1's p orbital along the axis of Vzz holds 0.88 electrons, and the two across it 0.98 each on average; Ga2's p orbital along the axis of Vzz holds 0.79 electrons, and the two across it 0.91 each on average; Ga3's p orbital along the axis of Vzz holds 0.92 electrons, and the two across it 0.92 each on average. These counts move charge from anions to cations, so they compare only between sites with like neighbours, and to about 0.03 electron. In our tests an imbalance of under 0.2 electron followed the gradient poorly.", "At Ca1, Ca2, Ca3 and Zn, a coarser mesh of k-points may change the gradient by up to a quarter, or by 0.04 × 10²¹ V/m² where it is small.", "Where the asymmetry is near 1, Vzz's sign and axis say little."]}, "run_times": {"this_property": ["r²SCAN single point with electric field gradients, 2 runs (14 atoms): 18 s (288 k-points) and 40 s (720 k-points) on 16 vCPUs (AMD EPYC).", "r²SCAN single point (14 atoms, 288 k-points): 22 s on 16 vCPUs (AMD EPYC).", "Together these used 21 vCPU-minutes."]}}